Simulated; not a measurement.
{"formula": "La6IrAg5", "space_group": "Cmmm", "property": "relaxed structure and formation energy", "method": {"name": "r²SCAN", "program": "dft", "known_error": "On alloys and other crystals with few anions or none in our tests, it missed measured formation enthalpies by 0.05 eV per atom and volumes by 1.5% on average. Its competing phases and elements may have used any of our builds. Put on one zero, their energies agreed within 0.13 meV per atom in nine of ten, but about one magnetic run in fifty ended in another state."}, "notes": ["A learned potential took the relaxation's first steps, and DFT finished it. No distortion of lower symmetry was looked for, except any that an order of spins or orbitals brings, so the crystal may be unstable against one.", "The values with spin–orbit coupling rest on a further run, with no atom moved. All the others leave it out.", "The hull is built from a list of measured and predicted phases of these elements, in the same method. Most of those were relaxed by a learned potential and then loosely by DFT, which in a few left the potential's cell as it was.", "In our tests the cohesive energies of 22 transition metals missed by 0.4 eV per atom on average, and a compound carries its elements' errors in proportion.", "The states at the Fermi level are averaged over about 0.1 eV.", "A label such as La1 counts that element's sites, in the structure's order.", "The formation energy is relative to double hcp La, fcc Ir and fcc Ag.", "Our list of phases has no other structure of this formula, so none was compared."], "values": {"formation_energy_eV_per_atom": -0.36, "energy_above_hull_meV_per_atom": 24, "cohesive_energy_eV_per_atom": 4.11, "band_gap_eV": 0.0, "states_at_fermi_level_per_eV_per_atom": 0.87, "unenhanced_sommerfeld_coefficient_mJ_per_K2_per_mol_of_atoms": 2.05, "density_g_per_cm3": 8.08, "volume_Å3_per_atom": 26.81, "magnetic_order": "none", "formation_energy_with_spin_orbit_eV_per_atom": -0.358, "band_gap_with_spin_orbit_eV": 0.0, "states_at_fermi_level_with_spin_orbit_per_eV_per_atom": 0.86, "dimensions_of_bonding": 3, "is_polar": false, "nearest_neighbours_Å": {"La–Ir": 3.07, "La–Ag": 3.16}, "neighbours": {"La1": "2 Ir at 3.16 Å, 6 Ag (2 at 3.35, 2 at 3.43 and 2 at 3.44 Å) and 5 La (1 at 3.48 and 4 at 3.62 Å)", "La2": "1 Ir at 3.07 Å, 7 Ag at 3.16 to 3.43 Å and 4 La (2 at 3.62, 1 at 3.66 and 1 at 3.94 Å)", "Ir": "8 La (4 at 3.07 and 4 at 3.16 Å) [cube]", "Ag1": "8 La (4 at 3.16 and 4 at 3.35 Å)", "Ag2": "8 La (2 at 3.16, 4 at 3.25 and 2 at 3.44 Å) and 2 Ag at 3.36 Å", "Ag3": "8 La (4 at 3.31 and 4 at 3.43 Å) and 2 Ag at 3.66 Å"}, "shortest_distances_of_other_pairs_Å": {"Ir–Ag": 3.8}, "lowest_mixture_of_other_formulas": [{"formula": "La5IrAg2", "space_group": "Pnma", "share_of_atoms": 0.518, "formation_energy_eV_per_atom": -0.418, "structure_is_by_analogy": true}, {"formula": "LaAg2", "space_group": "Imma", "share_of_atoms": 0.417, "formation_energy_eV_per_atom": -0.3, "structure_is_from": "the Materials Project"}, {"formula": "La4Ir2Ag", "space_group": "Pnma", "share_of_atoms": 0.065, "formation_energy_eV_per_atom": -0.65, "structure_is_by_analogy": true}], "energy_above_that_mixture_meV_per_atom": 24}, "structure": {"cell": {"a": 5.283, "b": 16.036, "c": 7.596}, "sites": [["La", "4k", 0, 0, 0.2293], ["La", "8n", 0, 0.3461, 0.2407], ["Ir", "2b", 0.5, 0, 0], ["Ag", "2c", 0.5, 0, 0.5], ["Ag", "4i", 0, 0.1853, 0], ["Ag", "4j", 0, 0.1712, 0.5]], "relaxed_in": "r²SCAN", "before_relaxation": {"source": "a calculated one from the Alexandria database", "space_group": "Cmmm", "cell": {"a": 5.316, "b": 16.045, "c": 7.607}, "sites": [["La", "4k", 0, 0, 0.2289], ["La", "8n", 0, 0.3462, 0.2404], ["Ir", "2b", 0.5, 0, 0], ["Ag", "2c", 0.5, 0, 0.5], ["Ag", "4i", 0, 0.1839, 0], ["Ag", "4j", 0, 0.1714, 0.5]]}}, "notes_on_the_results": {"notes": ["No lower state came from starting with parallel or opposed spins."]}, "run_times": {"relaxation_and_ground_state": ["The learned potential PET-MAD, first guess at the structure, which DFT may not use (12 atoms): 14 s on 4 vCPUs (AMD EPYC).", "r²SCAN single point, 13 runs (12 atoms): from 14 s (120 k-points, light settings) to 69 s (120 k-points, spin-polarised, light settings) on 4 vCPUs (AMD EPYC), summing to 7.3 min.", "r²SCAN single point, 5 runs: from 15 s (12 atoms, 320 k-points) to 32 s (24 atoms, 80 k-points, spin-polarised, light settings) on 16 vCPUs (AMD EPYC), summing to 2.1 min.", "r²SCAN relaxation (12 atoms, 144 k-points, 5 steps): 20 s on 16 vCPUs (AMD EPYC).", "r²SCAN single point with band energies (12 atoms, 144 k-points, bands at 134 k-points): 21 s on 16 vCPUs (AMD EPYC).", "r²SCAN single point with density of states (12 atoms, 72 k-points, 576-point k-mesh for the density of states): 17 s on 16 vCPUs (AMD EPYC).", "r²SCAN+SOC single point with density of states (12 atoms, 72 k-points, 576-point k-mesh for the density of states): 85 s on 16 vCPUs (AMD EPYC).", "Together these used 1.7 vCPU-hours."]}}